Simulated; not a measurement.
{"formula": "Mg(HSO4)2", "space_group": "P2_1/c", "property": "electric field gradients and quadrupole couplings", "method": {"name": "r²SCAN", "program": "dft", "known_error": "In our tests on 74 crystals, 83 quadrupole couplings of various elements lay typically 10% from the measured ones, and within 25% four times in five, though small ones can be far off."}, "notes": ["The gradients are for atoms at rest. Vzz is the tensor's principal value of largest size. A coupling is the size of eQVzz/h, for the isotope's tabulated quadrupole moment Q (Stone, IAEA, INDC(NDS)-0833, 2021). A site's number counts its element's sites in the structure's order.", "Our tests had no ²H. Where water or a CH₃, NH₃ or NH₄ group turns, a measured coupling is an average, and can be far smaller.", "The remaining notes are on the crystal's structure and ground state.", "The gap in r²SCAN is typically 20 to 30% too narrow, by our tests."], "caution": "Some of these results are doubtful; see the notes after them.", "structure": {"cell": {"a": 4.936, "b": 8.269, "c": 8.075, "beta": 117.33}, "sites": [["Mg", "2a", 0, 0, 0], ["H", "4e", 0.4295, -0.0213, 0.6432], ["S", "4e", 0.3333, 0.1758, 0.772], ["O", "4e", 0.0848, 0.1182, 0.8048], ["O", "4e", 0.2914, 0.1551, 0.2111], ["O", "4e", 0.3217, 0.0831, 0.6004], ["O", "4e", 0.3679, 0.6502, 0.5701]], "relaxed_in": "r²SCAN", "starting_structure": "a measured one from the Crystallography Open Database"}, "values": {"sites": {"Mg": {"Vzz_1e21_V_per_m2": 0.55, "asymmetry": 0.13, "Vzz_axis": "towards a neighbouring O", "isotope": "25Mg", "quadrupole_coupling_size_MHz": 2.65, "highest_NQR_line_MHz": 0.793}, "H": {"Vzz_1e21_V_per_m2": 3.17, "asymmetry": 0.16, "isotope": "2H", "quadrupole_coupling_size_MHz": 0.219, "highest_NQR_line_MHz": 0.173}, "S": {"Vzz_1e21_V_per_m2": 4.11, "asymmetry": 0.19, "isotope": "33S", "quadrupole_coupling_size_MHz": 6.89, "highest_NQR_line_MHz": 3.46}, "O1": {"Vzz_1e21_V_per_m2": 13.5, "asymmetry": 0.02, "isotope": "17O", "quadrupole_coupling_size_MHz": 8.38, "highest_NQR_line_MHz": 2.51}, "O2": {"Vzz_1e21_V_per_m2": 14.0, "asymmetry": 0.26, "isotope": "17O", "quadrupole_coupling_size_MHz": 8.65, "highest_NQR_line_MHz": 2.56}, "O3": {"Vzz_1e21_V_per_m2": 15.3, "asymmetry": 0.96, "isotope": "17O", "quadrupole_coupling_size_MHz": 9.45, "highest_NQR_line_MHz": 2.51}, "O4": {"Vzz_1e21_V_per_m2": 13.7, "asymmetry": 0.2, "isotope": "17O", "quadrupole_coupling_size_MHz": 8.46, "highest_NQR_line_MHz": 2.52}}}, "ground_state": {"method": "r²SCAN", "program": "dft", "energy_above_hull_meV_per_atom": 0, "magnetic_order": "none"}, "notes_on_the_results": {"notes": ["Among the atoms of Mg, Vzz lies along 2 different directions.", "Where the asymmetry is near 1, Vzz's sign and axis say little."]}, "run_times": {"this_property": ["r²SCAN single point with electric field gradients (26 atoms, 144 k-points): 10 s on 16 vCPUs (AMD EPYC)."]}}